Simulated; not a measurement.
{"material": "amorphous SiO₂/largely crystalline HfO₂ with an oxide layer of 75% Ge and 25% Ta", "family": "dipole layers between amorphous silica and largely crystalline hafnia", "design": {"dopant": "Ta", "codopant": "Ge", "share": 75}, "added_cations_1e14_per_cm2": {"Ge": 5.44, "Ta": 1.81}, "method": "Learned potentials made this structure. NEP89 quenched the two films, and PET-MAD relaxed them, and then, with every mass set to 25 u, melted the middle of the stack at 5000 K, held it at 3200 K for 4.5 ps, cooled it to 1400 K in 9 ps and then to 100 K, and relaxed it. r²SCAN at 500 eV (PAW, Γ point, dipole correction) then relaxed it for up to 12 steps, towards 0.12 eV/Å. Atoms tagged 0 stayed where the potentials put them, and those tagged 2 moved as one body. The undoped stacks' and crystalline oxides' values were calculated beforehand in the DFT code, with the same PAW files. A threshold shift is the vacuum step of a blank, which is the same stack with a layer of HfO₂, less this stack's.", "check_against_measurements": "This method missed its check: for six elements, differences between mean shifts were 0.32 V off, where 0.25 was allowed and predicting no change gives 0.44. That supports a large change's direction, and not its size. The other quantities are unchecked. No measured shift was compared for Ge.", "limits": "There is no silicon channel, gate metal or fixed charge, and the layer was put at the interface by hand. The potentials have no explicit long-range electrostatics. PET-MAD's energies favour large dipoles more than r²SCAN's do, so it probably exaggerates differences between layers. The slab's free faces can set its gap. The melt's height is fixed by an assumed volume for each oxide, which the added thickness mostly repeats.", "note": "This is one small glass. Its step scatters from glass to glass by 0.6 to 1.2 V, depending on the layer, so only the mean of many is a prediction. A state's shares are as the DFT code divides it among the atoms, and another division would give other shares.", "zero_of_the_shifts": "The blank only adds HfO₂ to HfO₂, which should shift nothing, yet its vacuum step lies 0.26 ± 0.05 V from that of the stack with no layer, for an unknown cause. So the zero of these shifts is unsure by about that much, and those from the blank were mostly more negative than the measured ones. This layer's mean shift is negative from the blank and positive from the stack with no layer, so the calculation doesn't show which way it moves a threshold.", "threshold_shift_of_all_cells_V": {"mean": -0.209, "standard_error": 0.072, "cells": 126, "mean_from_the_stack_with_no_layer": 0.06}, "r2SCAN": {"vacuum_step_hafnia_less_silica_eV": -1.287, "slab_gap_eV": 4.415, "highest_filled_state_shares": {"Si": 0.0, "O": 0.95, "Hf": 0.05, "Ge": 0.0, "Ta": 0.01}, "lowest_empty_state_shares": {"Si": 0.05, "O": 0.57, "Hf": 0.15, "Ge": 0.2, "Ta": 0.03}, "threshold_shift_V": -0.329, "largest_force_left_eV_per_angstrom": 0.083, "dopants": {"Ge": {"effective_coordination_number": 4.07, "oxygen_bond_angstrom": 1.771, "share_of_its_oxygens_on_Si": 0.38, "share_of_its_oxygens_on_Hf": 0.48}, "Ta": {"effective_coordination_number": 5.65, "oxygen_bond_angstrom": 1.999, "share_of_its_oxygens_on_Si": 0.0, "share_of_its_oxygens_on_Hf": 1.0}}, "Si_O_Si_bridges": 43, "oxygens_on_one_Si": 10, "O_O_bonds": 0}, "structure_from_the_learned_potentials": {"cell_angstrom": [10.5, 10.5, 29.0], "elements": "Si O Si O O O O O O Si O O O O Si Si O Si O Si O O O O Si O Si Si O O Si O O Si Si Si O O O Si O Si O O O Si Si Si Si O O O O O O O O O O O Si Si O O Si O O Si O O O O Hf O O O O O O O O O O O Hf Hf Hf O Hf O O O O O Hf Hf O O Hf O Hf O O O Hf O O O O Hf Hf O O Hf O O O O Hf Hf O O Hf Hf O O Hf O O Hf O O O Hf Hf O O O Hf O Hf O Hf O O O Ge Ta O O O O Ge O O O O O O O O O O Ge Ta Ge Ge Ge O", "tags": "1110101011001010111000011000011000001001101011011110011011100010000111001111212221121112122211122121222212112221222121112112111221111221122122221111111111111111111111111", "positions_angstrom": [[4.717, 9.609, 11.366], [10.432, 0.897, 10.129], [2.128, 8.353, 11.309], [9.895, 1.526, 6.06], [8.735, 2.573, 12.59], [2.95, 8.216, 5.338], [1.592, 1.265, 17.843], [3.954, 6.67, 8.762], [1.842, 5.759, 15.846], [10.474, 0.178, 11.586], [7.539, 0.433, 5.291], [5.524, 9.154, 5.263], [0.273, 4.261, 11.577], [8.316, 4.594, 7.703], [7.618, 9.611, 11.334], [4.426, 3.384, 8.586], [3.409, 2.424, 12.562], [7.268, 4.722, 8.926], [2.087, 2.276, 10.307], [0.412, 2.685, 6.603], [1.203, 8.597, 7.249], [1.874, 0.763, 8.227], [1.94, 2.366, 6.186], [7.433, 6.341, 9.292], [8.6, 7.131, 10.112], [10.326, 4.081, 6.038], [7.068, 9.426, 5.733], [8.041, 10.284, 8.333], [0.317, 2.795, 8.232], [5.097, 8.772, 10.016], [3.67, 3.021, 14.026], [9.375, 7.399, 7.283], [2.1, 6.208, 6.832], [9.219, 7.242, 5.666], [4.06, 9.236, 5.992], [2.875, 1.327, 7.037], [0.559, 1.184, 12.727], [3.12, 4.274, 8.257], [8.546, 5.795, 5.341], [8.071, 5.518, 14.56], [6.177, 9.829, 12.088], [1.636, 7.568, 6.059], [7.851, 8.02, 11.215], [5.764, 4.244, 8.232], [7.83, 3.952, 10.286], [3.523, 2.047, 11.019], [8.265, 1.59, 6.168], [3.974, 8.27, 8.981], [0.677, 5.7, 10.85], [4.532, 2.988, 10.161], [7.551, 10.233, 9.841], [0.289, 7.352, 5.133], [3.415, 0.221, 5.993], [9.888, 8.02, 9.552], [2.526, 8.541, 9.717], [9.588, 9.929, 7.997], [9.58, 5.868, 15.011], [4.06, 0.522, 10.946], [8.947, 10.256, 12.009], [7.849, 1.303, 7.747], [10.303, 8.498, 8.047], [2.657, 5.803, 8.307], [1.386, 5.731, 9.376], [7.112, 9.356, 7.365], [8.732, 4.411, 6.159], [4.313, 8.902, 7.544], [8.168, 8.371, 5.132], [1.017, 1.71, 9.242], [0.967, 9.418, 11.598], [1.537, 6.855, 11.64], [4.19, 2.051, 7.683], [7.878, 3.098, 5.667], [2.453, 2.18, 19.693], [5.922, 3.607, 18.19], [0.691, 5.922, 20.203], [10.212, 6.456, 17.856], [0.76, 4.317, 23.867], [3.597, 4.64, 13.846], [4.262, 4.318, 23.868], [0.761, 9.567, 23.868], [9.513, 1.908, 21.858], [4.39, 6.022, 20.21], [2.566, 6.174, 18.377], [7.761, 9.566, 23.867], [6.141, 2.339, 19.813], [5.935, 7.663, 16.247], [6.004, 7.292, 19.766], [4.263, 9.566, 23.868], [2.553, 7.588, 19.763], [6.012, 9.884, 22.048], [6.01, 1.91, 21.858], [9.513, 9.883, 22.047], [5.684, 6.546, 17.91], [9.722, 3.61, 17.8], [0.887, 4.8, 18.494], [2.511, 8.416, 23.439], [4.258, 7.126, 23.805], [2.591, 9.38, 18.498], [9.512, 3.166, 23.44], [7.441, 9.247, 16.629], [4.262, 5.751, 22.338], [7.764, 4.317, 23.868], [7.764, 7.125, 23.808], [4.263, 1.876, 23.815], [9.601, 7.229, 19.684], [2.511, 4.635, 22.049], [0.749, 8.473, 19.945], [6.394, 9.164, 19.054], [9.512, 4.63, 22.045], [6.012, 3.166, 23.441], [9.512, 8.415, 23.439], [7.761, 0.808, 20.157], [0.762, 7.124, 23.812], [4.263, 0.504, 22.342], [2.506, 7.162, 21.854], [6.072, 0.938, 18.212], [0.762, 1.876, 23.814], [7.118, 6.751, 14.93], [0.337, 7.0, 15.898], [0.558, 10.006, 18.593], [2.514, 1.914, 21.86], [4.115, 0.781, 20.054], [9.417, 2.256, 19.746], [2.512, 3.168, 23.442], [4.228, 3.307, 20.009], [7.832, 3.359, 20.0], [4.234, 4.77, 18.524], [6.013, 4.634, 22.05], [6.013, 7.159, 21.856], [5.696, 2.53, 16.499], [7.795, 6.401, 20.127], [0.796, 0.766, 20.219], [0.698, 3.323, 19.926], [7.763, 0.501, 22.34], [0.761, 5.753, 22.338], [8.073, 5.147, 12.97], [2.483, 2.672, 15.123], [7.762, 1.875, 23.81], [0.763, 0.503, 22.341], [2.528, 3.647, 18.206], [7.764, 5.75, 22.338], [9.515, 7.159, 21.856], [6.012, 8.416, 23.438], [2.513, 9.887, 22.051], [9.533, 6.017, 10.82], [4.319, 7.042, 15.305], [8.903, 4.159, 11.747], [7.777, 10.304, 18.088], [10.09, 2.943, 15.102], [4.782, 9.217, 16.886], [4.319, 8.548, 19.953], [7.662, 1.863, 16.556], [9.808, 1.835, 13.772], [2.006, 0.052, 15.295], [7.641, 4.247, 15.579], [4.065, 1.318, 17.066], [0.2, 9.048, 16.761], [9.014, 9.003, 18.937], [9.455, 0.858, 18.183], [3.526, 8.736, 12.101], [9.56, 0.36, 14.767], [5.069, 2.469, 14.62], [0.541, 8.286, 14.356], [0.425, 9.82, 15.143], [4.522, 9.968, 18.55], [3.52, 5.524, 15.352], [2.478, 1.388, 16.311], [8.848, 3.16, 16.335], [4.412, 4.446, 16.453]]}, "structure_after_r2SCAN": {"cell_angstrom": [10.5, 10.5, 29.0], "elements": "Si O Si O O O O O O Si O O O O Si Si O Si O Si O O O O Si O Si Si O O Si O O Si Si Si O O O Si O Si O O O Si Si Si Si O O O O O O O O O O O Si Si O O Si O O Si O O O O Hf O O O O O O O O O O O Hf Hf Hf O Hf O O O O O Hf Hf O O Hf O Hf O O O Hf O O O O Hf Hf O O Hf O O O O Hf Hf O O Hf Hf O O Hf O O Hf O O O Hf Hf O O O Hf O Hf O Hf O O O Ge Ta O O O O Ge O O O O O O O O O O Ge Ta Ge Ge Ge O", "tags": "1110101011001010111000011000011000001001101011011110011011100010000111001111212221121112122211122121222212112221222121112112111221111221122122221111111111111111111111111", "positions_angstrom": [[4.693, 9.649, 11.394], [10.387, 0.935, 10.09], [2.108, 8.387, 11.294], [9.895, 1.526, 6.06], [8.734, 2.672, 12.504], [2.95, 8.216, 5.338], [1.838, 1.828, 17.6], [3.954, 6.67, 8.762], [1.97, 6.147, 15.654], [10.45, 0.213, 11.541], [7.539, 0.433, 5.291], [5.524, 9.154, 5.263], [0.279, 4.31, 11.573], [8.316, 4.594, 7.703], [7.617, 9.618, 11.338], [4.426, 3.384, 8.586], [3.407, 2.761, 12.487], [7.248, 4.746, 8.903], [2.088, 2.284, 10.294], [0.412, 2.685, 6.603], [1.203, 8.597, 7.249], [1.874, 0.763, 8.227], [1.94, 2.366, 6.186], [7.405, 6.372, 9.26], [8.578, 7.15, 10.082], [10.326, 4.081, 6.038], [7.068, 9.426, 5.733], [8.041, 10.284, 8.333], [0.317, 2.795, 8.232], [5.056, 8.858, 10.01], [3.819, 3.527, 13.829], [9.375, 7.399, 7.283], [2.1, 6.208, 6.832], [9.219, 7.242, 5.666], [4.06, 9.236, 5.992], [2.875, 1.327, 7.037], [0.595, 1.251, 12.623], [3.12, 4.274, 8.257], [8.546, 5.795, 5.341], [8.155, 5.877, 14.38], [6.173, 9.836, 12.089], [1.636, 7.568, 6.059], [7.856, 8.026, 11.215], [5.764, 4.244, 8.232], [7.791, 3.991, 10.264], [3.516, 2.124, 11.035], [8.265, 1.59, 6.168], [3.966, 8.276, 8.98], [0.676, 5.731, 10.832], [4.562, 2.977, 10.139], [7.55, 10.225, 9.84], [0.289, 7.352, 5.133], [3.415, 0.221, 5.993], [9.878, 8.034, 9.55], [2.515, 8.534, 9.701], [9.588, 9.929, 7.997], [9.651, 6.35, 14.771], [4.028, 0.592, 11.114], [8.941, 10.281, 12.012], [7.849, 1.303, 7.747], [10.303, 8.498, 8.047], [2.657, 5.803, 8.307], [1.394, 5.755, 9.37], [7.112, 9.356, 7.365], [8.732, 4.411, 6.159], [4.313, 8.902, 7.544], [8.168, 8.371, 5.132], [1.014, 1.716, 9.235], [0.957, 9.477, 11.488], [1.488, 6.903, 11.636], [4.19, 2.051, 7.683], [7.878, 3.098, 5.667], [2.739, 2.772, 19.418], [6.188, 4.15, 17.888], [0.99, 6.52, 19.906], [10.422, 6.966, 17.588], [1.042, 4.938, 23.578], [3.737, 5.141, 13.586], [4.544, 4.939, 23.578], [1.043, 10.188, 23.579], [9.795, 2.529, 21.569], [4.67, 6.615, 19.923], [2.848, 6.752, 18.084], [8.044, 10.187, 23.578], [6.435, 2.906, 19.521], [6.063, 8.18, 15.959], [6.276, 7.886, 19.484], [4.545, 10.187, 23.578], [2.821, 8.165, 19.475], [6.294, 10.505, 21.759], [6.292, 2.532, 21.569], [9.795, 10.504, 21.758], [5.927, 7.113, 17.634], [10.017, 4.109, 17.509], [1.178, 5.37, 18.199], [2.793, 9.037, 23.149], [4.54, 7.747, 23.516], [2.858, 9.95, 18.255], [9.795, 3.788, 23.151], [7.671, 9.711, 16.357], [4.544, 6.372, 22.048], [8.046, 4.938, 23.579], [8.046, 7.746, 23.519], [4.545, 2.498, 23.525], [9.869, 7.806, 19.402], [2.793, 5.256, 21.76], [1.01, 9.046, 19.684], [6.659, 9.754, 18.778], [9.795, 5.252, 21.756], [6.294, 3.787, 23.152], [9.795, 9.036, 23.15], [8.046, 1.388, 19.858], [1.044, 7.746, 23.522], [4.545, 1.125, 22.053], [2.788, 7.783, 21.565], [6.334, 1.488, 17.93], [1.045, 2.497, 23.524], [7.147, 7.082, 14.686], [0.49, 7.431, 15.632], [0.821, 10.557, 18.339], [2.796, 2.535, 21.57], [4.391, 1.366, 19.771], [9.713, 2.814, 19.45], [2.794, 3.789, 23.153], [4.522, 3.895, 19.736], [8.123, 3.926, 19.68], [4.52, 5.344, 18.247], [6.295, 5.255, 21.76], [6.295, 7.78, 21.567], [5.974, 3.08, 16.215], [8.062, 7.002, 19.852], [1.056, 1.358, 19.942], [0.98, 3.912, 19.638], [8.045, 1.122, 22.051], [1.043, 6.374, 22.049], [8.109, 5.31, 12.86], [2.676, 3.255, 14.983], [8.044, 2.496, 23.521], [1.045, 1.124, 22.052], [2.818, 4.218, 17.934], [8.046, 6.371, 22.049], [9.797, 7.78, 21.567], [6.294, 9.037, 23.148], [2.795, 10.508, 21.761], [9.523, 6.006, 10.733], [4.372, 7.591, 15.1], [8.896, 4.257, 11.673], [8.036, 10.859, 17.743], [10.272, 3.354, 14.791], [5.016, 9.798, 16.607], [4.596, 9.126, 19.687], [7.929, 2.264, 16.309], [9.914, 2.071, 13.643], [2.28, 0.587, 15.05], [7.811, 4.629, 15.457], [4.324, 1.885, 16.823], [0.56, 9.46, 16.558], [9.282, 9.565, 18.635], [9.737, 1.397, 17.885], [3.503, 8.746, 12.094], [9.781, 0.71, 14.781], [5.255, 3.01, 14.365], [0.824, 8.73, 14.133], [0.752, 10.249, 14.96], [4.788, 10.538, 18.285], [3.663, 6.02, 15.107], [2.73, 1.922, 16.092], [9.12, 3.573, 16.106], [4.663, 5.013, 16.172]]}, "run_times": ["melt and quench of 2 cells with the learned potential PET-MAD, 64 runs (169 atoms): 2,138 to 6,758 s each on 4 vCPUs (AMD EPYC, Intel Xeon).", "r²SCAN relaxation, 127 runs (169 atoms): 109 to 902 s each on 16 vCPUs (AMD EPYC, Intel Xeon).", "HSE06 single point, 4 runs (169 atoms): 449 to 876 s each on 16 vCPUs (AMD EPYC, Intel Xeon)."]}